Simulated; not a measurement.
{"material": "NbSi₂ on GaSb(001)", "family": "semiconductors under one contact", "design": {"semiconductor": "GaSb", "face": "(001)", "contact": "NbSi2"}, "name": "NbSi₂ on GaSb(001)", "semiconductor": "GaSb", "semiconductor_face": "(001)", "contact": "NbSi2", "contact_structure": "CrSi₂ type", "contact_space_group": "P6_222", "spin": "none, so any magnetic order is left out", "terminating_element": null, "segregated_element": null, "method": "Periodic cells of alternating semiconductor and contact, each with two interfaces and its own orientation of the contact, which takes the strain. The learned potential PET-MAD chose each cell's endings and arrangement. Our DFT code then relaxed all but the semiconductor's middle in r²SCAN (PAW, 480 eV). A barrier joins r²SCAN's Fermi level to the bulk's HSE06 band edges through the electrostatic potential in that middle, with spin–orbit coupling in the valence edge. It and the interface energy are means of the cell's two interfaces. The interface energy is against the bulk semiconductor and the strained contact, whose strain energy is the learned potential's, at the chemical potentials given, which are in the middle of any range that is left free, and against the pure element for any added atoms. That with no reservoir has each cell at the potentials that favour it least, of those that the two crystals allow. A relaxation has settled once its forces are under 0.12 eV/Å and the next step promises under 0.03 eV, or once they are under 0.35 eV/Å and two steps have gained under 0.03 eV.", "check_against_measurements": {"summary": "The calculated electron barriers were compared with 84 published values, for cleanly laid metals and a few silicides on 16 semiconductors, and their difference between two semiconductors under one contact was 0.42 eV off (root mean square), or 0.38 eV without two partly finished cases. Diamond, SiC, GaN and ZnO were then set aside, as their barriers had been 0.6 to 1.2 eV off in separate checks of changing the contact, and on the other eleven it was 0.30 eV off, against 0.58 eV for predicting none, with barriers that were 0.16 eV too low on average, and nearly 0.4 eV on ZnS, ZnTe and CdTe. The difference between two contacts on one III–V crystal was worse than predicting none, and so was that between two nitrides or other such compounds on Si or Ge. On Ge, counting a later comparison, six of the seven contacts that were calculated under 0.35 eV measure 0.49 to 0.60. The ordered alloys, InAs, GaSb, AlSb, AlP, BP, BAs, BeTe, CdSe, the polar faces of CdS, compound contacts on any of these but Si and Ge, hole barriers, interface energies and the effect of changing the face are unchecked.", "properties": {"electron barrier": {"bar": "missed, with an error in a change of 0.42 eV, against a bar of 0.40 and 1.50 for predicting no change, once two partly finished cases are counted", "least_change_taken_as_resolved": "0.45 eV"}}, "failed": {"a barrier's change between two contacts on one III–V crystal": "an error in a change of 0.22 eV, against a bar of 0.40 and 0.17 for predicting no change", "a barrier's change between two nitrides or other such compounds on Si or Ge": "an error in a change of 0.36 eV, against a bar of 0.40 and 0.26 for predicting no change"}}, "notes": ["every interface is clean and at 0 K; the search lets the outer 3 to 4 Å of each crystal mix, which for a reactive metal can take up most or all of the contact, as that may be only 11 Å thick", "the search is short and can miss the lowest arrangement, and the barriers have no image lowering or band bending", "the k-mesh is shifted to leave out the zone's centre, so states at a band's very edge aren't sampled; a negative barrier means that the Fermi level lies in the band, and its size is rough", "VASP supplied the band edges' small steps from the k-mesh to the true extrema, and the spin–orbit shift"], "caution": "Some of these results are doubtful; see the notes after them.", "electron_barrier_eV": 0.48, "hole_barrier_eV": 0.06, "hse06_band_gap_eV": 0.54, "interface_energy_J_per_m2": 1.39, "interface_energy_with_no_reservoir_J_per_m2": 1.75, "values_are": "means over the cells", "cells_without_a_result": 0, "barrier_standard_error_eV": 0.1, "barrier_standard_error_is": "from the 0.14 eV by which such a contact's cells usually scatter", "chemical_potentials_against_the_elements_eV": {"Ga": -0.23, "Sb": -0.23, "Nb": -0.8, "Si": -0.4}, "cells": [{"contact_face": "(10-11)", "contact_strains_percent": [6.5, -5.4], "area_angstrom2": 112.8, "formula": "Ga48Nb36Sb54Si63", "electron_barrier_eV": 0.57, "hole_barrier_eV": -0.03, "interface_energy_J_per_m2": 1.37, "rough_electron_barriers_at_the_semiconductors_upper_and_lower_faces_from_the_field_in_its_middle_eV": [0.72, 0.41], "k_mesh": [4, 2, 1], "largest_force_eV_per_angstrom": 0.063, "relaxation_settled": true, "thickest_mixed_layer_angstrom": 0.0, "contact_atoms": 99, "contact_atoms_over_3.6_angstrom_from_the_semiconductors": 61, "structure_from_the_learned_potential": {"lattice_angstrom": [[-8.672, 0.0, 0.0], [-4.336, -13.008, 0.0], [3.501, 2.552, 39.34]], "species": ["Si", "Si", "Si", "Si", "Si", "Si", "Si", "Si", "Si", "Si", "Si", "Nb", "Nb", "Nb", "Si", "Nb", "Nb", "Nb", "Si", "Si", "Si", "Nb", "Nb", "Nb", "Si", "Si", "Si", "Sb", "Sb", "Sb", "Sb", "Sb", "Sb", "Ga", "Ga", "Ga", "Ga", "Ga", "Ga", "Sb", "Sb", "Sb", "Sb", "Sb", "Sb", "Ga", "Ga", "Ga", "Ga", "Ga", "Ga", "Sb", "Sb", "Sb", "Sb", "Sb", "Sb", "Ga", "Ga", "Ga", "Ga", "Ga", "Ga", "Sb", "Sb", "Sb", "Sb", "Sb", "Sb", "Ga", "Ga", "Ga", "Ga", "Ga", "Ga", "Sb", "Sb", "Sb", "Sb", "Sb", "Sb", "Ga", "Ga", "Ga", "Ga", "Ga", "Ga", "Sb", "Sb", "Sb", "Sb", "Sb", "Sb", "Ga", "Ga", "Ga", "Ga", "Ga", "Ga", "Sb", "Sb", "Sb", "Sb", "Sb", "Sb", "Ga", "Ga", "Ga", "Ga", "Ga", "Ga", "Sb", "Sb", "Sb", "Sb", "Sb", "Sb", "Ga", "Ga", "Ga", "Ga", "Ga", "Ga", "Sb", "Sb", "Sb", "Sb", "Sb", "Sb", "Nb", "Nb", "Nb", "Si", "Si", "Si", "Nb", "Nb", "Nb", "Si", "Si", "Si", "Nb", "Nb", "Nb", "Si", "Si", "Si", "Si", "Si", "Si", "Si", "Si", "Si", "Si", "Si", "Si", "Si", "Si", "Si", "Nb", "Nb", "Nb", "Nb", "Nb", "Nb", "Nb", "Nb", "Nb", "Si", "Si", "Si", "Si", "Si", "Si", "Si", "Si", "Si", "Si", "Si", "Si", "Si", "Si", "Si", "Si", "Si", "Si", "Nb", "Nb", "Nb", "Nb", "Nb", "Nb", "Nb", "Nb", "Nb", "Si", "Si", "Si", "Si", "Si", "Si"], "cartesian_positions_angstrom": [[-7.684, -4.574, -17.453], [-9.103, -8.915, -17.437], [-6.251, -0.206, -17.413], [-4.486, -12.592, -17.339], [-3.003, -8.234, -17.304], [-1.615, -3.872, -17.311], [-7.149, -12.907, -16.692], [-4.271, -4.246, -16.683], [-5.573, -8.579, -16.629], [-8.851, -1.898, -16.278], [-10.217, -6.251, -16.256], [-6.288, -2.573, -16.225], [-7.676, -6.918, -16.18], [-9.105, -11.242, -16.173], [-11.639, -10.549, -16.182], [-4.162, -6.62, -15.617], [-5.552, -11.012, -15.632], [-2.874, -2.28, -15.614], [-7.472, -9.355, -15.26], [-6.18, -5.002, -15.206], [-4.853, -0.651, -15.149], [-8.723, -4.26, -15.105], [-11.763, -12.987, -15.073], [-10.043, -8.62, -15.059], [-2.586, -4.678, -14.775], [-1.298, -0.452, -14.702], [-3.952, -8.975, -14.599], [-8.87, -10.77, -13.29], [-8.766, -6.466, -13.263], [-8.456, -2.185, -13.115], [-4.134, -2.719, -13.02], [-4.421, -10.957, -12.973], [-4.398, -5.806, -12.902], [-6.707, -10.856, -11.594], [-6.687, -6.454, -11.552], [-2.157, -6.456, -11.52], [-10.841, -10.872, -11.525], [-6.368, -2.185, -11.512], [-1.981, -2.213, -11.493], [-6.547, -8.659, -10.058], [-10.885, -8.663, -10.024], [-2.219, -0.008, -10.02], [-6.467, -0.019, -9.971], [-6.511, -4.335, -9.93], [-2.047, -4.342, -9.896], [-4.357, -12.991, -8.489], [-4.378, -8.672, -8.476], [-8.7, -8.661, -8.483], [-4.293, -4.354, -8.458], [-4.33, -0.005, -8.406], [-8.615, -4.318, -8.337], [-8.666, -6.524, -6.89], [-8.673, -2.122, -6.889], [-4.338, -6.515, -6.912], [-4.334, -2.188, -6.902], [-8.671, -10.821, -6.913], [-4.341, -10.836, -6.926], [-6.504, -10.84, -5.366], [-6.504, -6.504, -5.366], [-10.84, -10.84, -5.366], [-2.168, -6.504, -5.366], [-2.168, -2.168, -5.366], [-6.504, -2.168, -5.366], [-6.504, -8.672, -3.833], [-6.504, -4.336, -3.833], [-10.84, -8.672, -3.833], [-2.168, -4.336, -3.833], [-2.168, 0.0, -3.833], [-6.504, 0.0, -3.833], [0.0, 0.0, -2.3], [-4.336, -8.672, -2.3], [-4.336, 0.0, -2.3], [-8.672, -8.672, -2.3], [-8.672, -4.336, -2.3], [-4.336, -4.336, -2.3], [-4.336, -10.84, -0.766], [-4.336, -6.504, -0.766], [-8.672, -10.84, -0.766], [-8.672, -6.504, -0.766], [-8.672, -2.168, -0.766], [-4.336, -2.168, -0.766], [-6.504, -2.168, 0.766], [-10.84, -10.84, 0.766], [-2.168, -2.168, 0.766], [-6.504, -10.84, 0.766], [-6.504, -6.504, 0.766], [-2.168, -6.504, 0.766], [-6.504, 0.0, 2.3], [-10.84, -8.672, 2.3], [-2.168, 0.0, 2.3], [-6.504, -8.672, 2.3], [-6.504, -4.336, 2.3], [-2.168, -4.336, 2.3], [-4.336, -4.336, 3.833], [-4.336, 0.0, 3.833], [-8.672, -4.336, 3.833], [0.0, 0.0, 3.833], [-4.336, -8.672, 3.833], [-8.672, -8.672, 3.833], [-4.336, -2.168, 5.366], [-8.672, -10.84, 5.366], [-8.672, -2.168, 5.366], [-4.336, -10.84, 5.366], [-4.336, -6.504, 5.366], [-8.672, -6.504, 5.366], [-2.158, -6.464, 6.916], [-2.157, -2.234, 6.888], [-6.499, -6.479, 6.941], [-6.524, -2.065, 6.937], [-10.832, -10.791, 6.938], [-6.526, -10.885, 6.915], [-2.681, -0.078, 8.293], [-1.504, -4.355, 8.344], [-6.149, -4.252, 8.441], [-6.674, -8.667, 8.473], [-10.767, -8.646, 8.491], [-11.088, -12.939, 8.541], [-3.707, -4.347, 9.689], [-0.522, -0.088, 9.778], [-4.365, -8.817, 9.879], [-8.749, -8.709, 10.456], [-7.183, -4.749, 10.819], [-5.595, -0.556, 10.858], [-3.312, -1.999, 11.083], [-4.852, -6.433, 11.102], [-6.091, -10.872, 11.101], [-9.677, -6.154, 11.586], [-8.096, -1.895, 11.594], [-11.077, -10.62, 11.692], [-1.537, -0.319, 12.7], [-3.083, -4.579, 12.702], [-4.45, -8.916, 12.704], [-7.018, -8.344, 12.862], [-8.47, -12.68, 12.91], [-5.619, -3.974, 12.947], [-9.556, -8.691, 13.147], [-8.166, -4.329, 13.242], [-6.687, -0.03, 13.31], [-4.302, -11.327, 13.793], [-2.844, -6.995, 13.806], [-1.453, -2.667, 13.872], [-6.904, -10.719, 13.861], [-5.476, -6.367, 13.9], [-4.043, -2.042, 13.935], [-8.175, -6.708, 14.291], [-9.6, -11.026, 14.315], [-6.725, -2.375, 14.399], [-10.14, -5.092, 14.869], [-11.546, -9.411, 14.858], [-8.679, -0.764, 14.888], [-5.499, -8.78, 15.067], [-2.585, -0.111, 15.078], [-4.048, -4.453, 15.098], [-8.08, -9.122, 15.594], [-6.657, -4.794, 15.634], [-5.201, -0.452, 15.651], [-2.588, -2.379, 16.168], [-4.026, -6.72, 16.146], [-5.47, -11.054, 16.131], [-10.034, -7.428, 16.125], [-11.482, -11.758, 16.134], [-8.606, -3.1, 16.16], [-5.211, -2.85, 16.77], [-6.649, -7.184, 16.747], [-8.093, -11.514, 16.74], [-2.523, -4.798, 17.323], [-3.969, -9.128, 17.31], [-1.079, -0.455, 17.319], [-8.533, -5.448, 17.34], [-9.976, -9.768, 17.323], [-7.093, -1.098, 17.345], [-5.2, -5.227, 17.882], [-6.641, -9.556, 17.865], [-3.758, -0.874, 17.885], [-8.585, -7.88, 18.422], [-10.035, -12.208, 18.42], [-7.146, -3.55, 18.435], [-2.498, -7.228, 18.523], [-3.957, -11.558, 18.521], [-1.062, -2.891, 18.538], [-3.674, -3.264, 19.128], [-5.119, -7.601, 19.124], [-6.569, -11.93, 19.119], [-9.738, -5.169, 19.627], [-11.181, -9.499, 19.603], [-8.305, -0.823, 19.619], [-8.536, -10.219, 19.641], [-5.653, -1.552, 19.651], [-7.094, -5.896, 19.659], [-3.676, -5.648, 20.234], [-5.125, -9.979, 20.228], [-2.244, -1.305, 20.231], [-9.692, -7.578, 20.83], [-11.162, -11.906, 20.802], [-8.251, -3.237, 20.825], [-7.006, -8.244, 20.846], [-8.458, -12.562, 20.807], [-5.556, -3.904, 20.823], [-3.683, -8.022, 21.38], [-5.165, -12.352, 21.386], [-2.244, -3.695, 21.39]]}, "structure_relaxed_in_r2scan": {"lattice_angstrom": [[-8.672, 0.0, 0.0], [-4.336, -13.008, 0.0], [3.605, 2.488, 39.371]], "species": ["Si", "Si", "Si", "Si", "Si", "Si", "Si", "Si", "Si", "Si", "Si", "Nb", "Nb", "Nb", "Si", "Nb", "Nb", "Nb", "Si", "Si", "Si", "Nb", "Nb", "Nb", "Si", "Si", "Si", "Sb", "Sb", "Sb", "Sb", "Sb", "Sb", "Ga", "Ga", "Ga", "Ga", "Ga", "Ga", "Sb", "Sb", "Sb", "Sb", "Sb", "Sb", "Ga", "Ga", "Ga", "Ga", "Ga", "Ga", "Sb", "Sb", "Sb", "Sb", "Sb", "Sb", "Ga", "Ga", "Ga", "Ga", "Ga", "Ga", "Sb", "Sb", "Sb", "Sb", "Sb", "Sb", "Ga", "Ga", "Ga", "Ga", "Ga", "Ga", "Sb", "Sb", "Sb", "Sb", "Sb", "Sb", "Ga", "Ga", "Ga", "Ga", "Ga", "Ga", "Sb", "Sb", "Sb", "Sb", "Sb", "Sb", "Ga", "Ga", "Ga", "Ga", "Ga", "Ga", "Sb", "Sb", "Sb", "Sb", "Sb", "Sb", "Ga", "Ga", "Ga", "Ga", "Ga", "Ga", "Sb", "Sb", "Sb", "Sb", "Sb", "Sb", "Ga", "Ga", "Ga", "Ga", "Ga", "Ga", "Sb", "Sb", "Sb", "Sb", "Sb", "Sb", "Nb", "Nb", "Nb", "Si", "Si", "Si", "Nb", "Nb", "Nb", "Si", "Si", "Si", "Nb", "Nb", "Nb", "Si", "Si", "Si", "Si", "Si", "Si", "Si", "Si", "Si", "Si", "Si", "Si", "Si", "Si", "Si", "Nb", "Nb", "Nb", "Nb", "Nb", "Nb", "Nb", "Nb", "Nb", "Si", "Si", "Si", "Si", "Si", "Si", "Si", "Si", "Si", "Si", "Si", "Si", "Si", "Si", "Si", "Si", "Si", "Si", "Nb", "Nb", "Nb", "Nb", "Nb", "Nb", "Nb", "Nb", "Nb", "Si", "Si", "Si", "Si", "Si", "Si"], "cartesian_positions_angstrom": [[-7.734, -4.573, -17.488], [-9.172, -8.916, -17.485], [-6.3, -0.218, -17.461], [-4.482, -12.561, -17.333], [-3.011, -8.222, -17.319], [-1.647, -3.853, -17.321], [-7.189, -12.886, -16.696], [-4.294, -4.232, -16.694], [-5.648, -8.563, -16.696], [-8.858, -1.865, -16.245], [-10.25, -6.244, -16.249], [-6.303, -2.587, -16.29], [-7.717, -6.933, -16.236], [-9.144, -11.244, -16.227], [-11.663, -10.52, -16.177], [-4.197, -6.62, -15.661], [-5.576, -10.986, -15.628], [-2.894, -2.268, -15.634], [-7.501, -9.362, -15.25], [-6.23, -5.008, -15.266], [-4.887, -0.656, -15.191], [-8.749, -4.216, -15.128], [-11.76, -12.926, -15.088], [-10.004, -8.598, -15.086], [-2.629, -4.663, -14.778], [-1.327, -0.437, -14.688], [-3.959, -8.946, -14.589], [-8.879, -10.781, -13.295], [-8.771, -6.444, -13.286], [-8.498, -2.17, -13.088], [-4.089, -2.786, -12.98], [-4.345, -10.987, -12.988], [-4.344, -5.871, -12.887], [-6.679, -10.866, -11.66], [-6.714, -6.438, -11.563], [-2.114, -6.47, -11.49], [-10.776, -10.885, -11.46], [-6.372, -2.186, -11.524], [-1.977, -2.238, -11.44], [-6.53, -8.671, -10.092], [-10.879, -8.67, -9.998], [-2.215, 0.003, -10.031], [-6.455, -0.048, -9.951], [-6.508, -4.334, -9.942], [-2.029, -4.361, -9.863], [-4.36, -13.006, -8.491], [-4.385, -8.682, -8.471], [-8.675, -8.672, -8.489], [-4.292, -4.363, -8.455], [-4.311, -0.006, -8.398], [-8.6, -4.333, -8.313], [-8.657, -6.542, -6.886], [-8.673, -2.127, -6.884], [-4.34, -6.522, -6.912], [-4.333, -2.192, -6.904], [-8.666, -10.824, -6.91], [-4.339, -10.849, -6.927], [-6.504, -10.84, -5.366], [-6.504, -6.504, -5.366], [-10.84, -10.84, -5.366], [-2.168, -6.504, -5.366], [-2.168, -2.168, -5.366], [-6.504, -2.168, -5.366], [-6.504, -8.672, -3.833], [-6.504, -4.336, -3.833], [-10.84, -8.672, -3.833], [-2.168, -4.336, -3.833], [-2.168, 0.0, -3.833], [-6.504, 0.0, -3.833], [0.0, 0.0, -2.3], [-4.336, -8.672, -2.3], [-4.336, 0.0, -2.3], [-8.672, -8.672, -2.3], [-8.672, -4.336, -2.3], [-4.336, -4.336, -2.3], [-4.336, -10.84, -0.766], [-4.336, -6.504, -0.766], [-8.672, -10.84, -0.766], [-8.672, -6.504, -0.766], [-8.672, -2.168, -0.766], [-4.336, -2.168, -0.766], [-6.504, -2.168, 0.766], [-10.84, -10.84, 0.766], [-2.168, -2.168, 0.766], [-6.504, -10.84, 0.766], [-6.504, -6.504, 0.766], [-2.168, -6.504, 0.766], [-6.504, 0.0, 2.3], [-10.84, -8.672, 2.3], [-2.168, 0.0, 2.3], [-6.504, -8.672, 2.3], [-6.504, -4.336, 2.3], [-2.168, -4.336, 2.3], [-4.336, -4.336, 3.833], [-4.336, 0.0, 3.833], [-8.672, -4.336, 3.833], [0.0, 0.0, 3.833], [-4.336, -8.672, 3.833], [-8.672, -8.672, 3.833], [-4.336, -2.168, 5.366], [-8.672, -10.84, 5.366], [-8.672, -2.168, 5.366], [-4.336, -10.84, 5.366], [-4.336, -6.504, 5.366], [-8.672, -6.504, 5.366], [-2.154, -6.431, 6.899], [-2.16, -2.205, 6.884], [-6.501, -6.451, 6.929], [-6.531, -2.04, 6.934], [-10.829, -10.786, 6.929], [-6.53, -10.863, 6.906], [-2.687, -0.042, 8.32], [-1.52, -4.336, 8.36], [-6.259, -4.233, 8.472], [-6.706, -8.633, 8.468], [-10.791, -8.63, 8.478], [-11.058, -12.929, 8.566], [-3.783, -4.297, 9.581], [-0.512, 0.009, 9.778], [-4.408, -8.782, 9.831], [-8.793, -8.744, 10.426], [-7.141, -4.953, 10.878], [-5.609, -0.662, 10.887], [-3.303, -2.005, 11.08], [-4.762, -6.401, 11.095], [-6.08, -10.826, 11.081], [-9.671, -6.145, 11.605], [-8.146, -1.91, 11.642], [-11.085, -10.598, 11.706], [-1.595, -0.284, 12.721], [-3.118, -4.549, 12.73], [-4.481, -8.884, 12.716], [-7.046, -8.336, 12.864], [-8.535, -12.661, 12.891], [-5.656, -3.938, 12.942], [-9.551, -8.704, 13.213], [-8.164, -4.34, 13.315], [-6.712, -0.042, 13.352], [-4.309, -11.316, 13.76], [-2.86, -6.994, 13.802], [-1.473, -2.659, 13.837], [-6.94, -10.729, 13.86], [-5.512, -6.354, 13.902], [-4.083, -2.034, 13.946], [-8.175, -6.709, 14.337], [-9.622, -11.034, 14.351], [-6.725, -2.37, 14.453], [-10.19, -5.08, 14.893], [-11.597, -9.399, 14.872], [-8.749, -0.743, 14.906], [-5.499, -8.79, 15.066], [-2.608, -0.119, 15.09], [-4.055, -4.462, 15.105], [-8.075, -9.132, 15.619], [-6.647, -4.804, 15.667], [-5.199, -0.457, 15.68], [-2.59, -2.401, 16.163], [-4.028, -6.746, 16.142], [-5.464, -11.071, 16.123], [-10.049, -7.452, 16.096], [-11.509, -11.789, 16.101], [-8.63, -3.127, 16.119], [-5.187, -2.848, 16.802], [-6.629, -7.186, 16.776], [-8.07, -11.515, 16.772], [-2.511, -4.818, 17.339], [-3.964, -9.142, 17.329], [-1.08, -0.474, 17.336], [-8.553, -5.476, 17.343], [-9.997, -9.8, 17.328], [-7.117, -1.125, 17.347], [-5.152, -5.253, 17.903], [-6.597, -9.582, 17.891], [-3.718, -0.9, 17.908], [-8.576, -7.9, 18.426], [-10.041, -12.234, 18.432], [-7.145, -3.575, 18.447], [-2.456, -7.245, 18.524], [-3.915, -11.576, 18.517], [-1.022, -2.908, 18.538], [-3.655, -3.291, 19.145], [-5.099, -7.628, 19.144], [-6.552, -11.949, 19.136], [-9.696, -5.203, 19.643], [-11.145, -9.525, 19.632], [-8.267, -0.855, 19.643], [-8.53, -10.252, 19.623], [-5.653, -1.591, 19.63], [-7.082, -5.936, 19.628], [-3.617, -5.672, 20.252], [-5.06, -10.008, 20.252], [-2.186, -1.328, 20.246], [-9.63, -7.627, 20.854], [-11.115, -11.939, 20.834], [-8.202, -3.277, 20.858], [-6.977, -8.296, 20.858], [-8.448, -12.614, 20.838], [-5.542, -3.954, 20.84], [-3.605, -8.046, 21.418], [-5.09, -12.382, 21.408], [-2.174, -3.725, 21.413]]}}, {"contact_face": "(10-11)", "contact_strains_percent": [6.5, -5.4], "area_angstrom2": 112.8, "formula": "Ga49Nb36Sb54Si62", "electron_barrier_eV": 0.39, "hole_barrier_eV": 0.15, "interface_energy_J_per_m2": 1.41, "k_mesh": [4, 2, 1], "largest_force_eV_per_angstrom": 0.059, "relaxation_settled": true, "thickest_mixed_layer_angstrom": 0.0, "contact_atoms": 98, "contact_atoms_over_3.6_angstrom_from_the_semiconductors": 63, "structure_from_the_learned_potential": {"lattice_angstrom": [[-8.672, 0.0, 0.0], [-4.336, -13.008, 0.0], [-4.047, -2.001, 39.5]], "species": ["Si", "Si", "Si", "Si", "Si", "Si", "Si", "Si", "Si", "Si", "Si", "Si", "Nb", "Si", "Nb", "Si", "Nb", "Si", "Nb", "Nb", "Nb", "Si", "Si", "Nb", "Nb", "Si", "Nb", "Sb", "Sb", "Sb", "Sb", "Sb", "Sb", "Ga", "Ga", "Ga", "Ga", "Ga", "Ga", "Sb", "Sb", "Sb", "Sb", "Sb", "Sb", "Ga", "Ga", "Ga", "Ga", "Ga", "Ga", "Sb", "Sb", "Sb", "Sb", "Sb", "Sb", "Ga", "Ga", "Ga", "Ga", "Ga", "Ga", "Sb", "Sb", "Sb", "Sb", "Sb", "Sb", "Ga", "Ga", "Ga", "Ga", "Ga", "Ga", "Sb", "Sb", "Sb", "Sb", "Sb", "Sb", "Ga", "Ga", "Ga", "Ga", "Ga", "Ga", "Sb", "Sb", "Sb", "Sb", "Sb", "Sb", "Ga", "Ga", "Ga", "Ga", "Ga", "Ga", "Sb", "Sb", "Sb", "Sb", "Sb", "Sb", "Ga", "Ga", "Ga", "Ga", "Ga", "Ga", "Sb", "Sb", "Sb", "Sb", "Sb", "Sb", "Ga", "Ga", "Ga", "Ga", "Ga", "Ga", "Sb", "Sb", "Sb", "Sb", "Sb", "Sb", "Ga", "Si", "Si", "Nb", "Nb", "Nb", "Si", "Si", "Si", "Nb", "Nb", "Nb", "Si", "Nb", "Nb", "Nb", "Si", "Si", "Si", "Si", "Si", "Si", "Si", "Si", "Si", "Si", "Si", "Si", "Si", "Si", "Si", "Si", "Si", "Nb", "Nb", "Nb", "Nb", "Nb", "Nb", "Nb", "Nb", "Nb", "Si", "Si", "Si", "Si", "Si", "Si", "Si", "Si", "Si", "Si", "Si", "Si", "Si", "Si", "Si", "Si", "Si", "Si", "Nb", "Nb", "Nb", "Nb", "Nb", "Nb", "Nb", "Nb", "Nb", "Si", "Si", "Si"], "cartesian_positions_angstrom": [[-3.939, -4.866, -17.575], [-5.405, -0.534, -17.568], [-11.162, -9.207, -17.54], [-8.031, -0.162, -17.057], [-6.535, -4.518, -17.046], [-5.126, -8.818, -16.964], [-9.142, -5.171, -16.814], [-7.68, -9.529, -16.786], [-1.984, -0.868, -16.784], [-3.938, -2.479, -16.368], [-9.67, -11.117, -16.302], [-2.415, -6.778, -16.262], [-6.608, -2.12, -15.864], [-9.165, -2.749, -15.841], [-3.697, -10.763, -15.807], [-7.62, -7.061, -15.782], [-5.08, -6.384, -15.784], [-6.305, -11.426, -15.764], [-2.426, -4.403, -15.249], [-9.596, -8.741, -15.186], [-3.961, -0.119, -15.195], [-10.82, -12.743, -14.907], [-3.448, -8.421, -14.736], [-0.334, -0.347, -14.725], [-7.574, -4.598, -14.712], [-4.99, -3.965, -14.705], [-6.088, -9.052, -14.631], [-8.64, -10.816, -13.344], [-9.179, -6.528, -13.328], [-3.973, -2.073, -13.056], [-4.675, -6.794, -12.989], [-4.371, -11.115, -12.97], [-8.241, -2.413, -12.935], [-10.757, -10.804, -11.604], [-6.951, -6.488, -11.601], [-6.625, -10.725, -11.589], [-1.844, -2.215, -11.507], [-2.391, -6.475, -11.473], [-6.143, -2.138, -11.399], [-6.439, -12.962, -10.056], [-6.481, -4.364, -9.979], [-10.901, -8.682, -9.994], [-6.648, -8.622, -9.982], [-10.712, -12.941, -9.968], [-2.179, -4.33, -9.93], [-12.951, -12.976, -8.494], [-4.415, -8.678, -8.482], [-8.569, -13.004, -8.442], [-8.65, -4.332, -8.435], [-8.757, -8.676, -8.407], [-4.35, -4.37, -8.402], [-8.676, -6.498, -6.894], [-8.67, -2.141, -6.925], [-4.336, -6.537, -6.895], [-4.333, -2.169, -6.906], [-8.668, -10.848, -6.891], [-4.342, -10.834, -6.918], [-6.504, -10.84, -5.366], [-6.504, -6.504, -5.366], [-10.84, -10.84, -5.366], [-2.168, -6.504, -5.366], [-2.168, -2.168, -5.366], [-6.504, -2.168, -5.366], [-6.504, -8.672, -3.833], [-6.504, -4.336, -3.833], [-10.84, -8.672, -3.833], [-2.168, -4.336, -3.833], [-2.168, 0.0, -3.833], [-6.504, 0.0, -3.833], [0.0, 0.0, -2.3], [-4.336, -8.672, -2.3], [-4.336, 0.0, -2.3], [-8.672, -8.672, -2.3], [-8.672, -4.336, -2.3], [-4.336, -4.336, -2.3], [-4.336, -10.84, -0.766], [-4.336, -6.504, -0.766], [-8.672, -10.84, -0.766], [-8.672, -6.504, -0.766], [-8.672, -2.168, -0.766], [-4.336, -2.168, -0.766], [-6.504, -2.168, 0.766], [-10.84, -10.84, 0.766], [-2.168, -2.168, 0.766], [-6.504, -10.84, 0.766], [-6.504, -6.504, 0.766], [-2.168, -6.504, 0.766], [-6.504, 0.0, 2.3], [-10.84, -8.672, 2.3], [-2.168, 0.0, 2.3], [-6.504, -8.672, 2.3], [-6.504, -4.336, 2.3], [-2.168, -4.336, 2.3], [-4.336, -4.336, 3.833], [-4.336, 0.0, 3.833], [-8.672, -4.336, 3.833], [0.0, 0.0, 3.833], [-4.336, -8.672, 3.833], [-8.672, -8.672, 3.833], [-4.336, -2.168, 5.366], [-8.672, -10.84, 5.366], [-8.672, -2.168, 5.366], [-4.336, -10.84, 5.366], [-4.336, -6.504, 5.366], [-8.672, -6.504, 5.366], [-2.142, -6.519, 6.973], [-2.166, -2.194, 6.846], [-6.533, -6.446, 6.91], [-6.515, -2.236, 6.9], [-10.808, -10.819, 6.899], [-6.53, -10.803, 6.9], [-6.326, -0.042, 8.345], [-2.174, -0.037, 8.343], [-6.609, -8.615, 8.435], [-2.062, -4.259, 8.463], [-10.691, -8.732, 8.539], [-6.655, -4.322, 8.575], [-12.895, -12.963, 9.641], [-4.362, -8.738, 9.763], [-4.321, -4.351, 9.807], [-4.237, -0.312, 10.033], [-8.544, -8.657, 10.368], [-8.752, -4.077, 10.418], [-4.067, -6.558, 11.25], [-4.729, -10.919, 11.282], [-8.561, -11.136, 11.62], [-9.803, -6.377, 11.634], [-4.59, -2.418, 11.683], [-8.969, -1.385, 11.809], [-11.119, -12.276, 12.439], [-6.74, -4.296, 12.77], [-5.484, -8.591, 12.946], [-9.287, -3.854, 13.198], [-6.463, -12.455, 13.261], [-8.049, -8.225, 13.264], [-3.258, -4.513, 13.488], [-10.601, -8.874, 13.499], [-4.683, -0.168, 13.643], [-6.692, -1.837, 13.7], [-5.248, -6.17, 13.788], [-3.854, -10.468, 13.896], [-7.868, -5.782, 14.393], [-3.276, -2.122, 14.41], [-9.055, -10.754, 14.47], [-10.438, -6.441, 14.458], [-6.498, -10.126, 14.5], [-0.725, -1.425, 14.497], [-5.295, -3.789, 14.864], [-3.809, -8.099, 14.91], [-11.109, -12.444, 14.984], [-4.964, -12.116, 15.488], [-7.842, -3.431, 15.468], [-6.442, -7.76, 15.504], [-1.766, -4.082, 15.61], [-7.51, -12.757, 15.656], [-9.031, -8.421, 15.667], [-5.166, -1.425, 16.176], [-10.973, -10.085, 16.213], [-3.717, -5.761, 16.169], [-1.855, -1.661, 16.748], [-7.641, -10.313, 16.752], [-9.073, -5.978, 16.708], [-6.388, -5.318, 16.712], [-7.838, -1.006, 16.716], [-4.956, -9.657, 16.753], [-3.739, -3.38, 17.308], [-9.52, -12.062, 17.32], [-10.97, -7.719, 17.35], [-8.991, -3.633, 17.875], [-6.101, -12.305, 17.898], [-7.545, -7.968, 17.898], [-6.351, -2.912, 17.918], [-12.134, -11.592, 17.943], [-4.907, -7.237, 17.925], [-2.297, -5.332, 18.423], [-3.754, -1.002, 18.438], [-9.523, -9.676, 18.453], [-4.912, -4.964, 19.006], [-6.369, -0.63, 19.021], [-3.473, -9.31, 19.041], [-7.501, -5.63, 19.112], [-8.951, -1.296, 19.119], [-6.058, -9.966, 19.147], [-2.217, -2.954, 19.656], [-7.994, -11.631, 19.693], [-9.422, -7.296, 19.679], [-7.558, -3.186, 20.193], [-4.653, -11.853, 20.22], [-6.104, -7.528, 20.204], [-3.445, -6.873, 20.23], [-4.911, -2.534, 20.228], [-10.673, -11.21, 20.248], [-9.447, -4.917, 20.785], [-2.206, -0.58, 20.796], [-7.986, -9.261, 20.833], [-6.044, -5.185, 21.379], [-7.492, -0.848, 21.403], [-4.575, -9.518, 21.43], [-3.4, -4.448, 21.376], [-4.841, -0.114, 21.431], [-10.601, -8.794, 21.411]]}, "structure_relaxed_in_r2scan": {"lattice_angstrom": [[-8.672, 0.0, 0.0], [-4.336, -13.008, 0.0], [-3.929, -1.942, 39.516]], "species": ["Si", "Si", "Si", "Si", "Si", "Si", "Si", "Si", "Si", "Si", "Si", "Si", "Nb", "Si", "Nb", "Si", "Nb", "Si", "Nb", "Nb", "Nb", "Si", "Si", "Nb", "Nb", "Si", "Nb", "Sb", "Sb", "Sb", "Sb", "Sb", "Sb", "Ga", "Ga", "Ga", "Ga", "Ga", "Ga", "Sb", "Sb", "Sb", "Sb", "Sb", "Sb", "Ga", "Ga", "Ga", "Ga", "Ga", "Ga", "Sb", "Sb", "Sb", "Sb", "Sb", "Sb", "Ga", "Ga", "Ga", "Ga", "Ga", "Ga", "Sb", "Sb", "Sb", "Sb", "Sb", "Sb", "Ga", "Ga", "Ga", "Ga", "Ga", "Ga", "Sb", "Sb", "Sb", "Sb", "Sb", "Sb", "Ga", "Ga", "Ga", "Ga", "Ga", "Ga", "Sb", "Sb", "Sb", "Sb", "Sb", "Sb", "Ga", "Ga", "Ga", "Ga", "Ga", "Ga", "Sb", "Sb", "Sb", "Sb", "Sb", "Sb", "Ga", "Ga", "Ga", "Ga", "Ga", "Ga", "Sb", "Sb", "Sb", "Sb", "Sb", "Sb", "Ga", "Ga", "Ga", "Ga", "Ga", "Ga", "Sb", "Sb", "Sb", "Sb", "Sb", "Sb", "Ga", "Si", "Si", "Nb", "Nb", "Nb", "Si", "Si", "Si", "Nb", "Nb", "Nb", "Si", "Nb", "Nb", "Nb", "Si", "Si", "Si", "Si", "Si", "Si", "Si", "Si", "Si", "Si", "Si", "Si", "Si", "Si", "Si", "Si", "Si", "Nb", "Nb", "Nb", "Nb", "Nb", "Nb", "Nb", "Nb", "Nb", "Si", "Si", "Si", "Si", "Si", "Si", "Si", "Si", "Si", "Si", "Si", "Si", "Si", "Si", "Si", "Si", "Si", "Si", "Nb", "Nb", "Nb", "Nb", "Nb", "Nb", "Nb", "Nb", "Nb", "Si", "Si", "Si"], "cartesian_positions_angstrom": [[-4.006, -4.888, -17.604], [-5.47, -0.561, -17.578], [-11.244, -9.228, -17.577], [-8.058, -0.204, -17.063], [-6.591, -4.547, -17.047], [-5.153, -8.873, -16.999], [-9.146, -5.17, -16.798], [-7.671, -9.534, -16.778], [-1.959, -0.862, -16.767], [-3.95, -2.475, -16.369], [-9.75, -11.12, -16.374], [-2.48, -6.788, -16.364], [-6.636, -2.13, -15.86], [-9.24, -2.756, -15.724], [-3.728, -10.776, -15.794], [-7.622, -7.061, -15.759], [-5.086, -6.429, -15.818], [-6.333, -11.427, -15.688], [-2.481, -4.466, -15.269], [-9.609, -8.764, -15.26], [-3.989, -0.112, -15.256], [-10.794, -12.733, -14.832], [-3.442, -8.378, -14.72], [-0.276, -0.318, -14.72], [-7.569, -4.606, -14.701], [-4.996, -3.996, -14.735], [-6.043, -9.013, -14.646], [-8.655, -10.81, -13.392], [-9.174, -6.578, -13.354], [-3.989, -2.1, -13.103], [-4.536, -6.718, -12.966], [-4.426, -11.062, -12.942], [-8.185, -2.413, -12.924], [-10.779, -10.769, -11.63], [-6.911, -6.481, -11.65], [-6.689, -10.795, -11.555], [-1.837, -2.216, -11.54], [-2.307, -6.476, -11.421], [-6.102, -2.128, -11.38], [-6.454, -13.003, -10.036], [-6.441, -4.37, -9.984], [-10.891, -8.685, -9.972], [-6.66, -8.619, -10.02], [-10.713, -12.918, -9.983], [-2.138, -4.31, -9.923], [-12.943, -12.972, -8.502], [-4.43, -8.674, -8.493], [-8.59, -13.003, -8.429], [-8.614, -4.329, -8.436], [-8.748, -8.67, -8.402], [-4.318, -4.377, -8.402], [-8.67, -6.493, -6.892], [-8.664, -2.137, -6.927], [-4.332, -6.542, -6.896], [-4.338, -2.174, -6.904], [-8.663, -10.844, -6.886], [-4.345, -10.832, -6.922], [-6.504, -10.84, -5.366], [-6.504, -6.504, -5.366], [-10.84, -10.84, -5.366], [-2.168, -6.504, -5.366], [-2.168, -2.168, -5.366], [-6.504, -2.168, -5.366], [-6.504, -8.672, -3.833], [-6.504, -4.336, -3.833], [-10.84, -8.672, -3.833], [-2.168, -4.336, -3.833], [-2.168, 0.0, -3.833], [-6.504, 0.0, -3.833], [0.0, 0.0, -2.3], [-4.336, -8.672, -2.3], [-4.336, 0.0, -2.3], [-8.672, -8.672, -2.3], [-8.672, -4.336, -2.3], [-4.336, -4.336, -2.3], [-4.336, -10.84, -0.766], [-4.336, -6.504, -0.766], [-8.672, -10.84, -0.766], [-8.672, -6.504, -0.766], [-8.672, -2.168, -0.766], [-4.336, -2.168, -0.766], [-6.504, -2.168, 0.766], [-10.84, -10.84, 0.766], [-2.168, -2.168, 0.766], [-6.504, -10.84, 0.766], [-6.504, -6.504, 0.766], [-2.168, -6.504, 0.766], [-6.504, 0.0, 2.3], [-10.84, -8.672, 2.3], [-2.168, 0.0, 2.3], [-6.504, -8.672, 2.3], [-6.504, -4.336, 2.3], [-2.168, -4.336, 2.3], [-4.336, -4.336, 3.833], [-4.336, 0.0, 3.833], [-8.672, -4.336, 3.833], [0.0, 0.0, 3.833], [-4.336, -8.672, 3.833], [-8.672, -8.672, 3.833], [-4.336, -2.168, 5.366], [-8.672, -10.84, 5.366], [-8.672, -2.168, 5.366], [-4.336, -10.84, 5.366], [-4.336, -6.504, 5.366], [-8.672, -6.504, 5.366], [-2.149, -6.528, 6.97], [-2.168, -2.192, 6.845], [-6.54, -6.426, 6.908], [-6.515, -2.246, 6.903], [-10.806, -10.813, 6.892], [-6.535, -10.8, 6.899], [-6.302, -0.035, 8.327], [-2.159, -0.028, 8.344], [-6.616, -8.608, 8.417], [-2.105, -4.271, 8.452], [-10.704, -8.742, 8.556], [-6.711, -4.326, 8.577], [-12.872, -12.98, 9.632], [-4.387, -8.762, 9.772], [-4.374, -4.351, 9.793], [-4.213, -0.326, 10.017], [-8.54, -8.596, 10.351], [-8.841, -4.052, 10.405], [-4.151, -6.573, 11.243], [-4.857, -10.959, 11.305], [-8.602, -11.135, 11.625], [-9.88, -6.378, 11.619], [-4.585, -2.445, 11.684], [-8.973, -1.407, 11.785], [-11.127, -12.202, 12.397], [-6.748, -4.311, 12.784], [-5.483, -8.579, 12.961], [-9.307, -3.876, 13.227], [-6.525, -12.48, 13.27], [-8.069, -8.244, 13.279], [-3.264, -4.5, 13.482], [-10.63, -8.892, 13.501], [-4.701, -0.183, 13.611], [-6.722, -1.822, 13.703], [-5.244, -6.16, 13.81], [-3.89, -10.488, 13.927], [-7.875, -5.81, 14.392], [-3.3, -2.134, 14.448], [-9.064, -10.772, 14.509], [-10.442, -6.469, 14.49], [-6.513, -10.134, 14.501], [-0.743, -1.436, 14.459], [-5.307, -3.774, 14.874], [-3.812, -8.096, 14.933], [-11.091, -12.437, 14.996], [-5.009, -12.135, 15.49], [-7.857, -3.432, 15.47], [-6.441, -7.766, 15.505], [-1.767, -4.102, 15.643], [-7.511, -12.769, 15.687], [-9.006, -8.446, 15.691], [-5.192, -1.417, 16.179], [-10.986, -10.075, 16.22], [-3.737, -5.753, 16.169], [-1.824, -1.672, 16.742], [-7.605, -10.326, 16.766], [-9.036, -5.987, 16.706], [-6.386, -5.313, 16.725], [-7.833, -0.997, 16.73], [-4.944, -9.661, 16.751], [-3.753, -3.37, 17.327], [-9.517, -12.046, 17.336], [-10.972, -7.704, 17.361], [-8.949, -3.618, 17.91], [-6.047, -12.305, 17.94], [-7.495, -7.958, 17.93], [-6.334, -2.91, 17.934], [-12.11, -11.588, 17.946], [-4.882, -7.239, 17.928], [-2.256, -5.313, 18.441], [-3.706, -0.988, 18.458], [-9.486, -9.653, 18.462], [-4.891, -4.959, 19.037], [-6.346, -0.618, 19.054], [-3.449, -9.3, 19.062], [-7.45, -5.608, 19.136], [-8.899, -1.285, 19.149], [-5.996, -9.955, 19.161], [-2.212, -2.954, 19.667], [-7.98, -11.632, 19.698], [-9.411, -7.279, 19.679], [-7.485, -3.168, 20.211], [-4.574, -11.843, 20.228], [-6.024, -7.507, 20.216], [-3.396, -6.871, 20.243], [-4.869, -2.536, 20.243], [-10.618, -11.207, 20.263], [-9.395, -4.877, 20.792], [-2.156, -0.546, 20.798], [-7.947, -9.22, 20.819], [-5.959, -5.172, 21.444], [-7.406, -0.841, 21.468], [-4.486, -9.513, 21.489], [-3.347, -4.443, 21.449], [-4.78, -0.118, 21.493], [-10.543, -8.778, 21.441]]}}], "notes_on_the_results": {"notes": ["in cells 1 and 2 the two interfaces together are rich in the semiconductor's anions, as the search could choose among a face's endings and add atoms; a real contact with fewer to draw on could have another barrier", "at hole barriers under −0.07 eV the Fermi level is inside r²SCAN's own valence band, whose holes may hold the barrier up", "the search could add or remove atoms at the chemical potentials given, as if from a reservoir, and the interface energy includes what that gained; had the two crystals been their only source, with pure elements left over, the same cells would give 1.75 J/m², or less if those elements reacted in turn", "the calculated gap is 0.2 to 0.4 eV narrower than the measured one"]}, "run_times": ["structure search with the learned potential PET-MAD, 4 runs (201 to 225 atoms): 1,218 to 1,977 s each on 16 vCPUs (AMD EPYC).", "r²SCAN relaxation in our DFT code, 2 runs (201 atoms): 183 to 571 s each on 60 vCPUs (AMD EPYC, Intel Xeon).", "r²SCAN single point in our DFT code (201 atoms): 382 s on 60 vCPUs (AMD EPYC).", "r²SCAN single point in our DFT code (201 atoms): 139 s on 60 vCPUs (AMD EPYC)."]}